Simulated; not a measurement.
{"material": "amorphous Zr₆₃Hf₂₅Ba₁₂ oxide", "family": "amorphous high-κ oxides", "design": {"base": "Zr", "second": "Hf", "second_percent": 25, "third": "Ba", "third_percent": 12, "fourth": null, "fourth_percent": 0, "nitrogen": 0}, "nominal_atomic_percent": {"Ba": 4.17, "Hf": 8.68, "O": 65.28, "Zr": 21.88}, "method": "One cell of this glass, which learned potentials quenched from the melt and DFT then relaxed. One cell's values scatter about the glass's. Springs kept the hot anions from pairing. So fast a quench leaves more disorder than a real glass has, and the composition may really crystallise or unmix. VASP then calculated the cells in r²SCAN+rVV10 at one k-point, without spin. A cell counts as relaxed if no force is over 0.15 eV/Å. A learned potential proposes how the ions follow a strain or a field, and directions in which it slides are pinned. That can leave one cell's modulus a fifth too high. The moduli are Voigt's averages, an upper bound. Neighbours are counted within 1.32 times the cation's usual distance to its three nearest anions, and their means are over the cations. The mean bond length averages each kind of bond's median. The formation energy is from the elements' crystals and molecules, whose runs had their own cutoff and k-meshes, with no correction. The electrons' responses are plain r²SCAN's. The spectrum is of independent electrons on a finer mesh, with the empty bands raised by HSE06's shift. Tauc's line is fitted where α is 30,000 to 200,000 per cm, and no gap is given where it ends well below the cells' lowest transitions. The index is at 633 nm, from ε∞ in a finite field, with that spectrum's dispersion.", "check_against_measurements": {"summary": "Against measurements on dense films and bulk glasses of oxides and oxynitrides, this method's mean error, and its root-mean-square error in a change, were: density 1% low and 5% (45 cases); Young's modulus 18% low and 21% (29 cases); index 1% high and 3% (34 cases); dielectric constant κ 3% low and 37% (76 cases); Tauc gap 13% low and 23% (31 cases, and 1 with no value). Over amorphous materials of all sorts, they were 1% high and 2% for 50 bond lengths, and 1% high and 13% for 53 coordination numbers. No formation energy or thermal conductivity was compared.", "properties": {"density": {"bar": "met", "least_change_taken_as_resolved": "12%"}, "Young's modulus": {"bar": "missed, with an error in a change of 21% (23% among films), against a bar of 11% and 64% for predicting no change", "least_change_taken_as_resolved": "26%"}, "refractive index": {"bar": "missed, with an error in a change of 4.1% among films, against a bar of 3.5% and 19% for predicting no change", "least_change_taken_as_resolved": "7%"}, "dielectric constant κ": {"bar": "missed, with an error in a change of 37% (45% among films), against a bar of 15% and 90% for predicting no change", "least_change_taken_as_resolved": "57%"}, "Tauc gap": {"bar": "missed, with an error in a change of 23%, against a bar of 9% and 39% for predicting no change", "least_change_taken_as_resolved": "26%"}, "mean bond length": {"bar": "missed, with an error in a change of 2.7% among films, against a bar of 2% and 22% for predicting no change", "least_change_taken_as_resolved": "4%"}, "mean coordination number": {"bar": "missed, with an error in a change of 13% (15% among films), against a bar of 10% and 69% for predicting no change", "least_change_taken_as_resolved": "17%"}}}, "known_limit": "In the comparison with measurements, five of nine films with much La or Zr had a calculated κ of 1.6 to 1.8 times the measured one, though two of LaLuO₃ had a third too little. So a rise in κ that comes from adding either may not be real.", "atoms_in_the_cell": {"Ba": 4, "Hf": 9, "O": 66, "Zr": 22}, "density_g_per_cm3": 6.335, "youngs_modulus_gpa": 137.062, "mean_coordination": 6.343, "mean_bond_length_angstrom": 2.202, "formation_energy_ev_per_atom": -3.638, "bulk_modulus_gpa": 110.135, "shear_modulus_gpa": 53.018, "failures": [], "structure_from_the_learned_potential": {"cubic_cell_side_angstrom": 11.098, "positions_angstrom": {"Ba": [[3.572, 0.861, 6.69], [7.011, 9.911, 10.907], [1.374, 7.249, 2.419], [8.102, 9.371, 7.591]], "Hf": [[0.018, 6.583, 8.105], [7.645, 2.013, 5.011], [3.665, 9.514, 0.508], [9.826, 4.077, 10.702], [4.628, 2.067, 0.692], [4.887, 4.466, 7.441], [3.755, 8.48, 4.731], [8.501, 4.13, 7.219], [1.221, 3.488, 8.251]], "O": [[1.165, 0.506, 5.189], [0.233, 7.689, 6.332], [9.329, 1.624, 0.107], [0.981, 1.155, 1.443], [9.336, 0.864, 5.052], [1.973, 9.645, 7.492], [3.411, 1.615, 2.763], [3.792, 7.659, 1.511], [5.502, 2.039, 4.777], [3.991, 4.296, 5.625], [8.244, 2.924, 3.196], [1.615, 3.031, 6.204], [4.357, 8.848, 6.53], [9.726, 9.33, 5.453], [2.02, 9.943, 10.412], [11.024, 4.928, 9.252], [8.964, 8.298, 3.255], [4.486, 8.898, 9.834], [0.011, 5.631, 4.511], [6.992, 7.002, 1.188], [7.171, 7.748, 9.401], [8.392, 5.793, 4.105], [8.756, 3.203, 9.115], [6.458, 1.37, 10.994], [5.777, 5.03, 3.449], [3.07, 4.23, 8.802], [5.212, 10.293, 1.69], [7.728, 7.654, 5.797], [2.045, 1.553, 8.578], [10.474, 2.638, 7.445], [6.769, 4.593, 8.665], [4.47, 6.375, 7.892], [7.955, 0.587, 8.967], [5.08, 3.333, 10.349], [10.618, 10.78, 7.692], [1.743, 9.177, 4.41], [2.79, 6.736, 4.721], [8.396, 0.148, 1.992], [10.983, 0.004, 10.201], [1.828, 5.06, 0.803], [2.678, 2.742, 0.227], [2.205, 9.76, 1.884], [9.449, 5.919, 6.988], [9.231, 3.522, 5.371], [1.343, 5.333, 7.167], [10.187, 8.211, 8.882], [3.821, 10.55, 4.267], [5.352, 7.592, 3.837], [3.787, 0.457, 10.964], [2.48, 4.132, 3.448], [10.812, 10.637, 3.03], [9.041, 6.041, 10.732], [0.207, 2.951, 3.712], [9.733, 9.14, 0.661], [5.026, 6.005, 10.881], [7.564, 2.308, 6.959], [6.653, 4.797, 6.234], [5.89, 2.074, 2.295], [5.161, 2.482, 7.9], [10.19, 6.094, 2.122], [1.7, 7.533, 8.967], [7.046, 11.061, 4.396], [4.357, 4.241, 1.602], [10.543, 3.688, 1.47], [0.251, 2.614, 9.988], [7.811, 3.917, 0.35]], "Zr": [[9.79, 4.402, 3.374], [8.92, 10.27, 3.806], [4.467, 3.5, 3.668], [10.983, 2.108, 5.5], [6.629, 6.279, 4.891], [9.625, 7.195, 5.174], [0.581, 9.723, 5.981], [0.599, 9.473, 9.062], [1.448, 3.322, 1.851], [3.568, 8.088, 8.277], [6.691, 2.421, 9.175], [3.465, 4.687, 10.723], [1.9, 5.024, 5.281], [5.336, 0.331, 3.343], [9.849, 1.291, 8.968], [10.273, 0.006, 1.089], [7.795, 2.213, 1.34], [1.86, 0.018, 3.208], [1.83, 1.011, 10.455], [7.011, 6.05, 10.179], [5.191, 6.306, 1.866], [9.011, 7.374, 1.341]]}}, "structure_relaxed_by_dft": {"cubic_cell_side_angstrom": 11.101, "positions_angstrom": {"Ba": [[3.564, 0.892, 6.674], [7.02, 9.918, 10.911], [1.366, 7.258, 2.4], [8.109, 9.357, 7.596]], "Hf": [[0.02, 6.583, 8.114], [7.65, 2.02, 5.02], [3.662, 9.531, 0.51], [9.838, 4.063, 10.703], [4.626, 2.074, 0.689], [4.894, 4.466, 7.455], [3.757, 8.492, 4.707], [8.511, 4.13, 7.225], [1.217, 3.492, 8.243]], "O": [[1.164, 0.51, 5.193], [0.24, 7.688, 6.343], [9.333, 1.633, 0.101], [0.98, 1.156, 1.434], [9.343, 0.865, 5.052], [1.977, 9.642, 7.501], [3.406, 1.623, 2.767], [3.79, 7.669, 1.494], [5.519, 2.044, 4.775], [4.0, 4.307, 5.642], [8.238, 2.917, 3.2], [1.618, 3.033, 6.208], [4.349, 8.833, 6.515], [9.736, 9.326, 5.447], [2.001, 9.944, 10.444], [11.019, 4.922, 9.246], [8.971, 8.297, 3.249], [4.488, 8.925, 9.836], [0.014, 5.621, 4.519], [6.993, 7.0, 1.188], [7.168, 7.746, 9.417], [8.393, 5.792, 4.097], [8.764, 3.201, 9.121], [6.454, 1.37, 11.009], [5.768, 5.034, 3.453], [3.077, 4.218, 8.791], [5.217, 10.311, 1.685], [7.733, 7.646, 5.806], [2.033, 1.55, 8.573], [10.476, 2.649, 7.449], [6.774, 4.59, 8.665], [4.478, 6.376, 7.915], [7.955, 0.578, 8.975], [5.082, 3.341, 10.345], [10.628, 10.785, 7.685], [1.746, 9.185, 4.415], [2.792, 6.747, 4.708], [8.396, 0.143, 1.984], [10.976, 0.009, 10.198], [1.818, 5.059, 0.804], [2.678, 2.751, 0.217], [2.212, 9.764, 1.899], [9.461, 5.918, 6.986], [9.236, 3.521, 5.374], [1.35, 5.338, 7.176], [10.185, 8.214, 8.89], [3.823, 10.563, 4.266], [5.358, 7.596, 3.824], [3.776, 0.461, 10.97], [2.48, 4.129, 3.461], [10.814, 10.64, 3.028], [9.048, 6.028, 10.733], [0.21, 2.942, 3.713], [9.752, 9.136, 0.659], [5.029, 5.993, 10.886], [7.585, 2.309, 6.975], [6.674, 4.785, 6.233], [5.882, 2.093, 2.297], [5.172, 2.482, 7.899], [10.19, 6.084, 2.127], [1.696, 7.54, 8.983], [7.048, 11.067, 4.404], [4.343, 4.235, 1.602], [10.543, 3.68, 1.473], [0.251, 2.618, 9.993], [7.804, 3.909, 0.337]], "Zr": [[9.79, 4.399, 3.378], [8.924, 10.274, 3.813], [4.465, 3.505, 3.662], [10.985, 2.111, 5.505], [6.632, 6.279, 4.896], [9.634, 7.191, 5.176], [0.583, 9.724, 5.992], [0.595, 9.475, 9.07], [1.445, 3.315, 1.859], [3.571, 8.093, 8.282], [6.696, 2.436, 9.191], [3.457, 4.691, 10.722], [1.912, 5.041, 5.285], [5.344, 0.341, 3.346], [9.843, 1.289, 8.965], [10.278, 0.001, 1.085], [7.793, 2.207, 1.341], [1.856, 0.021, 3.218], [1.822, 1.022, 10.455], [7.012, 6.041, 10.19], [5.194, 6.31, 1.869], [9.013, 7.368, 1.338]]}}, "run_times": ["melt and quench on the learned potential PET-MAD-S 1.6 (with VASP's single points, to correct its pressure), 6 runs (100 to 101 atoms): 8,029 to 9,887 s each on 4 vCPUs (AMD EPYC).", "r²SCAN+rVV10 relaxation in VASP, 6 runs (100 to 101 atoms): 468 to 1,598 s each on 16 vCPUs (AMD EPYC, Intel Xeon).", "r²SCAN response to a field in VASP, 4 runs (100 to 101 atoms): 1,414 to 2,466 s each on 16 vCPUs (AMD EPYC, Intel Xeon).", "r²SCAN+rVV10 force constants in VASP, 4 runs (100 to 101 atoms): 752 to 1,263 s each on 16 vCPUs (AMD EPYC, Intel Xeon).", "r²SCAN+rVV10 elastic constants in VASP, 6 runs (100 to 101 atoms): 864 to 2,428 s each on 16 vCPUs (AMD EPYC, Intel Xeon).", "HSE06 levels in VASP, 4 runs (100 to 101 atoms): 285 to 498 s each on 16 vCPUs (AMD EPYC, Intel Xeon).", "r²SCAN optical spectrum in VASP, 4 runs (100 to 101 atoms): 747 to 1,215 s each on 16 vCPUs (AMD EPYC, Intel Xeon)."]}